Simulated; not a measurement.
{"formula": "Ba6Sn7S20", "space_group": "C2/c", "property": "refractive index and optical absorption", "method": {"name": "r²SCAN+rVV10 by independent particles, moved to HSE06's gap, without excitons, local fields, phonons or spin–orbit coupling", "program": "dft", "known_error": "In our tests on 54 crystals with direct gaps over 1.2 eV, it missed the refractive index measured below the gap by 3% on average, while Abbe numbers were about a quarter too high, and absorption near the edge was often only half the measured."}, "notes": ["The onsets share the error of HSE06's gap. In our tests on 150 semiconductors to which it gave 1 to 4 eV, HSE06 missed the measured gap by 0.3 eV on average, and was up to about 1 eV too narrow in ionic ones.", "The remaining notes are on the crystal's structure and ground state.", "The gap in r²SCAN+rVV10 is typically 20 to 30% too narrow, by our tests."], "structure": {"cell": {"a": 24.554, "b": 6.366, "c": 23.123, "beta": 89.57}, "sites": [["Ba", "8f", 0.0366, 0.2407, 0.4241], ["Ba", "8f", 0.1557, 0.1991, 0.2005], ["Ba", "8f", 0.236, 0.1833, 0.3983], ["Sn", "4e", 0, 0.6539, 0.25], ["Sn", "8f", 0.088, 0.3975, 0.5978], ["Sn", "8f", 0.1427, 0.2636, 0.823], ["Sn", "8f", 0.1737, 0.298, 0.9989], ["S", "8f", 0.0081, 0.2567, 0.5573], ["S", "8f", 0.0344, 0.406, 0.1819], ["S", "8f", 0.0623, 0.0779, 0.7866], ["S", "8f", 0.0981, 0.2262, 0.0709], ["S", "8f", 0.1292, 0.1075, 0.9209], ["S", "8f", 0.1341, 0.3714, 0.3302], ["S", "8f", 0.1538, 0.2914, 0.6669], ["S", "8f", 0.1587, 0.3294, 0.506], ["S", "8f", 0.222, 0.1011, 0.7857], ["S", "8f", 0.2395, 0.1723, 0.07]], "relaxed_in": "r²SCAN+rVV10", "starting_structure": "a measured one from the Crystallography Open Database"}, "values": {"refractive_index_at_long_wavelengths": 2.35, "electronic_permittivity": 5.53, "refractive_index_at_589_nm": 2.5, "refractive_index_at_589_nm_by_polarisation": {"along b": 2.46, "at 45° from c": 2.52, "at 44° from a": 2.53}, "birefringence_at_long_wavelengths": 0.052, "birefringence_at_589_nm": 0.073, "abbe_number": null, "onset_of_direct_absorption_at_1_per_μm_eV": 2.64, "onset_above_band_gap_eV": 0.07, "onset_of_direct_absorption_at_10_per_μm_eV": 3.45, "direct_absorption_at_589_nm_per_μm": 0, "efficiency_of_an_ideal_solar_cell_0.5_μm_thick_by_direct_absorption_percent": 9.2}, "ground_state": {"method": "r²SCAN+rVV10", "program": "dft", "energy_above_hull_meV_per_atom": 18, "magnetic_order": "none"}, "notes_on_the_results": {"notes": ["Every transition is moved up by 0.62 eV, which makes the least direct gap 2.57 eV, as in HSE06. That is also its band gap.", "The transition across r²SCAN+rVV10's least direct gap, at Γ, is weak: its Kane energy 2|p|²/m is 0.66 eV, as a mean over polarisations. The first transition at that point whose mean Kane energy is 1 eV or more lies 0.40 eV higher.", "Some polarisation reaches 1 per μm at 2.58 eV, and at 2.83 eV all of them do, a spread of 0.25 eV. The first polarisation lies at 25° from c and the last at 27° from a, 87° apart.", "Up to 10 eV, the mean ε₂, smoothed by 0.1 eV, has peaks of 3.9 at 4.0 eV and 9.7 at 6.3 eV.", "The mean index rises by 0.1646 from 656 to 486 nm, for an Abbe number of 9.1, which doesn't count, since the crystal absorbs at or near those wavelengths.", "Sunlight (AM1.5G) offers 5.4 mA/cm² above the band gap of 2.57 eV, of which a film 500 nm thick on a mirror, with no reflection at its front, absorbs 4.4. With only the radiative loss of a perfect absorber with that gap, a film's efficiency would be 9.2%."]}, "run_times": {"this_property": ["HSE06 single point with band energies (66 atoms, 5 k-points, bands at 2 k-points): 84 s on 32 vCPUs (AMD EPYC).", "r²SCAN+rVV10 single point with independent-particle optics (66 atoms, 15 k-points, 658 bands, k·p interpolation between the k-points): 4.3 min on 16 vCPUs (AMD EPYC).", "r²SCAN+rVV10 single point with independent-particle optics (66 atoms, 15 k-points, 1 k-point for the optics, 177 empty bands): 1.8 min on 16 vCPUs (AMD EPYC).", "Together these used 2.4 vCPU-hours."]}}